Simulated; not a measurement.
{"formula": "NbRuRhPt", "space_group": "Pmmm", "property": "orbital make-up of the electronic states", "method": {"name": "r²SCAN, with Löwdin's projections of the states", "program": "our DFT code", "known_error": "In our tests on 61 crystals, our DFT code and VASP agreed within 0.05 eV on a centre and 1 point on a share nine times in ten, but another choice of orbitals often changes a share by 10 to 60% of itself, and typically moves a centre by 0.1 eV, or by 0.3 for an early metal's d and 0.7 for a metal's p."}, "notes": ["Our DFT code projects the states on free atoms' orbitals, made orthogonal by Löwdin's method, and our own script averages over energy, so counts and shares are approximate.", "A shell's centre is the mean energy of the middle 80% of its filled states, over all its element's atoms, and its marks are the means around their 10% and 90% points. Its count includes its share of the bonds, so a formally empty shell has one too.", "Energies are from the Fermi level, and states are counted down to −12 eV, or −17 for Nb 4d. A shell may have gaps between its marks, so its centre is a mean and needn't be a level. Weight in a distant band can pull a mark far out, and the centre too.", "Densities of states are of both spins, and are converged to about 5%, except beside narrow peaks and in dips. Those at the Fermi level are averaged over about 0.1 eV, so beside a steep edge they take in its tail.", "The rest of the states lies in shells that aren't named, such as most elements' outer s, or in no orbital, as between the atoms. Most metals' empty p shells aren't projected on, so their neighbours' counts and shares take in part of that weight.", "These states are calculated without spin–orbit coupling, which would split Pt 5d."], "structure": {"cell": {"a": 3.815, "b": 3.884, "c": 3.986}, "sites": [["Nb", "1a", 0, 0, 0], ["Ru", "1f", 0.5, 0.5, 0], ["Rh", "1d", 0.5, 0, 0.5], ["Pt", "1g", 0, 0.5, 0.5]], "relaxed_in": "r²SCAN", "starting_structure": "a calculated one from the Alexandria database"}, "values": {"filled_shells": {"Nb 4d": {"electrons_per_atom": 4.0, "centre_eV": -3.33, "lower_mark_eV": -6.0, "upper_mark_eV": -1.0}, "Ru 4d": {"electrons_per_atom": 7.3, "centre_eV": -2.62, "lower_mark_eV": -5.5, "upper_mark_eV": -0.6}, "Rh 4d": {"electrons_per_atom": 8.2, "centre_eV": -3.12, "lower_mark_eV": -5.6, "upper_mark_eV": -1.1}, "Pt 5d": {"electrons_per_atom": 8.7, "centre_eV": -4.29, "lower_mark_eV": -5.9, "upper_mark_eV": -1.7}}, "states_at_the_fermi_level_per_eV_per_atom": 0.46, "mean_states_per_eV_per_atom_in_ranges_from_the_fermi_level": {"−1.5 to 0 eV": 0.9, "−0.3 to 0 eV": 0.53, "0 to 0.3 eV": 0.49, "0 to 1.5 eV": 0.74}, "shares_at_the_fermi_level_percent": {"Ru 4d": 37, "Rh 4d": 26, "Pt 5d": 15, "Nb 4d": 12, "the rest": 10}, "states_at_the_fermi_level_per_eV_per_atom_of_its_element": {"Nb 4d": 0.22, "Ru 4d": 0.67, "Rh 4d": 0.49, "Pt 5d": 0.27}}, "ground_state": {"method": "r²SCAN", "program": "our DFT code", "energy_above_hull_meV_per_atom": 0, "magnetic_order": "none"}, "notes_on_the_results": {"notes": ["Within 1.5 eV of the Fermi level the density of states, per eV and atom and averaged over about 0.1 eV, is highest (1.58) at +1.45 eV. Within 1.5 eV of the Fermi level it is lowest (0.32) at +0.80 eV."]}, "run_times": {"this_property": ["Our DFT code, r²SCAN single point with density of states (4 atoms, 9×9×9 k-mesh, 17×17×17 k-mesh for the density of states): 34 s on 4 vCPUs (AMD EPYC)."]}}